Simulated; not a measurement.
{"material": "RhTe", "structure_type": "space group P6_3/mmc", "space_group": "P6_3/mmc (194)", "method": "Plane-wave PAW DFT, on a perfect, fully ordered crystal. r²SCAN, PBEsol and RPBE each relaxed it at 0 K within its space group, and searched its primitive cell for a lower electronic or magnetic state. Each keeps its own lattice. The main method is r²SCAN, whose lattice and moments any further method takes, with no such search. Spin–orbit coupling is left out unless it's named. Each film or square line is a flawless single crystal at 295 K, with the bulk's bands, and with walls that are assumed to scatter every electron diffusely. Grain boundaries, liners, surface states and confinement are left out, so the narrowest widths only show that model's limit. It's solved in the relaxation-time approximation, in which each state takes the transport time of the nearest patch of the Fermi surface in the bulk's full Boltzmann solution for scattering by phonons. A mean is over 192 evenly spread orientations, as for long grains in series.", "lab_check": "This model passed its lab check on elemental metals' films. With diffuse faces the main method differed from 16 measured rises in resistivity of thin single-crystal films, of 6 elemental metals and nearly all from one laboratory, by 39% on average (12 too low), where our limit for passing is 50%, and gave about half of the one magnet's. It differed from 12 less certain values by a factor of 1.5 on average. An earlier study of this model missed a stricter limit on more films. Lines are unchecked. No compound has a firm check.", "conventional_cell_by_method": {"r²SCAN": {"a_A": 4.0216, "c_A": 5.7077}, "PBEsol": {"a_A": 4.0086, "c_A": 5.6022}, "RPBE": {"a_A": 4.0894, "c_A": 5.7401}}, "primitive_cell_in_r²SCAN": {"vectors_A": [[4.0216, 0.0, 0.0], [-2.0108, 3.4828, 0.0], [0.0, 0.0, 5.7077]], "fractional_sites": [["Rh", 0.0, 0.0, 0.0], ["Rh", 0.0, 0.0, 0.5], ["Te", 0.3333, 0.6667, 0.25], ["Te", 0.6667, 0.3333, 0.75]]}, "largest_difference_from_a_fuller_solution_on_the_Cartesian_axes_at_5_to_20_nm_percent": {"r²SCAN": 6.2, "PBEsol": 6.2, "RPBE": 6.8, "r²SCAN with spin–orbit coupling": 5.3}, "widths_nm": [2, 3, 4, 5, 7, 10, 15, 20, 30, 50], "mean_resistivity_uohm_cm": {"r²SCAN": {"bulk": 25.4, "film": [51.9, 43.4, 39.0, 36.2, 33.0, 30.6, 28.7, 27.8, 27.0, 26.3], "line": [80.3, 61.9, 52.5, 46.9, 40.5, 35.7, 32.0, 30.2, 28.5, 27.2]}, "PBEsol": {"bulk": 21.3, "film": [45.2, 37.6, 33.6, 31.1, 28.2, 26.0, 24.3, 23.5, 22.7, 22.1], "line": [71.5, 54.6, 46.1, 41.0, 35.1, 30.7, 27.3, 25.7, 24.1, 22.9]}, "RPBE": {"bulk": 25.7, "film": [50.6, 42.5, 38.3, 35.8, 32.8, 30.5, 28.8, 28.0, 27.2, 26.6], "line": [77.1, 59.8, 51.0, 45.7, 39.7, 35.2, 31.8, 30.2, 28.6, 27.4]}, "r²SCAN with spin–orbit coupling": {"bulk": 28.2, "film": [56.2, 47.3, 42.5, 39.6, 36.2, 33.7, 31.7, 30.8, 29.9, 29.2], "line": [85.9, 66.6, 56.8, 50.9, 44.1, 39.0, 35.2, 33.3, 31.5, 30.1]}}, "least_and_most_of_the_orientations_tried_in_r²SCAN_uohm_cm": {"film": {"5 nm": [28.3, 47.4], "10 nm": [24.2, 37.0], "20 nm": [22.0, 32.1]}, "line": {"5 nm": [37.4, 57.8], "10 nm": [28.5, 42.0], "20 nm": [24.1, 34.6]}}, "by_top_face_in_r²SCAN_uohm_cm": {"(0001), with the current along [11-20]": {"film": {"5 nm": 47.4, "10 nm": 37.0, "20 nm": 32.1}, "line": {"5 nm": 57.2, "10 nm": 41.7, "20 nm": 34.4}}, "(0001), with the current at right angles to [11-20]": {"film": {"5 nm": 47.4, "10 nm": 37.0, "20 nm": 32.1}, "line": {"5 nm": 57.0, "10 nm": 41.9, "20 nm": 34.6}}, "(10-10), with the current along [-12-10]": {"film": {"5 nm": 37.7, "10 nm": 32.9, "20 nm": 30.4}, "line": {"5 nm": 57.3, "10 nm": 41.7, "20 nm": 34.4}}, "(10-10), with the current at right angles to [-12-10]": {"film": {"5 nm": 28.3, "10 nm": 24.2, "20 nm": 22.0}, "line": {"5 nm": 37.4, "10 nm": 28.5, "20 nm": 24.1}}, "(11-20), with the current along [0001]": {"film": {"5 nm": 29.3, "10 nm": 24.5, "20 nm": 22.1}, "line": {"5 nm": 37.4, "10 nm": 28.5, "20 nm": 24.1}}, "(11-20), with the current at right angles to [0001]": {"film": {"5 nm": 40.2, "10 nm": 33.8, "20 nm": 30.7}, "line": {"5 nm": 57.0, "10 nm": 41.9, "20 nm": 34.6}}, "(10-11), with the current along [-12-10]": {"film": {"5 nm": 41.3, "10 nm": 34.3, "20 nm": 31.0}, "line": {"5 nm": 57.8, "10 nm": 42.0, "20 nm": 34.5}}, "(10-11), with the current at right angles to [-12-10]": {"film": {"5 nm": 29.7, "10 nm": 25.7, "20 nm": 23.8}, "line": {"5 nm": 39.1, "10 nm": 30.3, "20 nm": 26.1}}}, "mean_resistivity_of_a_10_nm_line": {"range_across_methods_as_percent_of_their_mean": 24.0, "over_copper's_in_the_same_functional": {"r²SCAN": 4.39, "PBEsol": 3.82, "RPBE": 4.06, "r²SCAN with spin–orbit coupling": 4.81}}, "mean_resistivity_of_a_5_nm_line": {"range_across_methods_as_percent_of_their_mean": 21.0, "over_copper's_in_the_same_functional": {"r²SCAN": 3.23, "PBEsol": 2.85, "RPBE": 2.96, "r²SCAN with spin–orbit coupling": 3.51}}, "run_times": ["r²SCAN relaxation of the crystal, with a search for lower electronic states, in the DFT code (4 atoms): 59 s on 32 vCPUs (AMD EPYC 9755).", "PBEsol relaxation of the crystal, with a search for lower electronic states, in the DFT code (4 atoms): 25 s on 32 vCPUs (AMD EPYC).", "RPBE relaxation of the crystal, with a search for lower electronic states, in the DFT code (4 atoms): 46 s on 32 vCPUs (Intel Xeon).", "r²SCAN phonons and phonon-limited resistivity, in the DFT code (4 atoms): 349 s on 32 vCPUs (AMD EPYC).", "PBEsol phonons and phonon-limited resistivity, in the DFT code (4 atoms): 220 s on 32 vCPUs (AMD EPYC).", "RPBE phonons and phonon-limited resistivity, in the DFT code (4 atoms): 551 s on 32 vCPUs (AMD EPYC 9755).", "r²SCAN with spin–orbit coupling phonons and phonon-limited resistivity, in the DFT code (4 atoms): 2,563 s on 32 vCPUs (Intel Xeon)."]}